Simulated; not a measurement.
{"series": "TiCl4* + AlCl2* → AlCl3* + TiCl3*, on the clean faces of conductors", "what_changes": "the face", "about": "These values are gathered from the members' own records, and the series may have further members that aren't given here. A pair of members is compared in the methods that have both. The methods disagree on it if two put it in opposite orders, each by more than any stated margin, and it's otherwise too close to tell if one is within that margin. Signs are counted likewise. A percentage is null where the mean size is within the margin. Agreement between methods doesn't show that they're right.", "quantities": [{"quantity": "the reaction's energy, in eV", "methods_and_checks": ["Plane-wave PAW DFT. rev-vdW-DF2 made the structures and vibrations, from starts that learned potentials proposed, and r²SCAN+rVV10, optB88-vdW and RPBE are single points on those structures. optB88-vdW is close kin to rev-vdW-DF2, so their agreement shows little, and RPBE has no dispersion, so it binds large fragments too weakly. A star marks what is adsorbed. Each fragment is alone in its cell on a clean face, where a film that grows is crowded and rough. Energies are electronic, with no zero-point energy unless they say so. Against 9 binding energies of H, O and small molecules on Ru, Rh and Ir, derived from measurements, the mean absolute error was 0.33 eV (29% of the mean size) in rev-vdW-DF2, 0.49 (43%) in r²SCAN+rVV10, 0.33 (29%) in optB88-vdW and 0.29 (25%) in RPBE. In rev-vdW-DF2, all of them were too strong. RPBE's error is mostly that of NH₃ and two alkanes, which it binds too weakly or not at all. In rev-vdW-DF2, 7 differences between them of over 0.2 eV (0.61 on average) were 25% off, and 100% had the right sign. So rev-vdW-DF2 missed our pass mark (0.2 eV and 25%, with differences under 50% off and 85% right in sign). Trends between faces are barely tested. No measured case had a halogen, a precursor or a large ligand, or was on Mo or a compound. In all 26 whole reactions that were checked against tabulated enthalpies (of metal halides, carbonyls and RuO₄), all four methods put the way from the gaseous precursor to the film too far uphill, by a mean 1.6 to 1.9 eV a molecule (47% to 57% of the mean size). Their spread doesn't show this error, and how it's shared among the steps is unknown."], "members": [{"member": "Al₃Ti(110)", "note": "TiCl3* has a moment in r²SCAN+rVV10 that differs from rev-vdW-DF2's by over 2 μB, so that energy may include the slab's own magnetism.", "rev-vdW-DF2": 0.2, "r²SCAN+rVV10": 0.08, "optB88-vdW": 0.18, "RPBE": 0.1}, {"member": "γ-TiAl(110)", "note": "TiCl3* has a moment, but r²SCAN+rVV10 would make the whole slab a magnet. So that method ran without spin, and its energy includes rev-vdW-DF2's change with spin, of -0.01 eV. TiCl3* has a moment in RPBE that differs from rev-vdW-DF2's by over 2 μB, so that energy may include the slab's own magnetism.", "rev-vdW-DF2": 0.31, "r²SCAN+rVV10": 0.35, "optB88-vdW": 0.3, "RPBE": 0.18}], "agreement": {"margin": 0.05, "all methods but RPBE": {"on_each_member's_sign": {"agree": 2, "disagree": 0}, "on_each_pair's_order": {"agree": 1, "disagree": 0}}, "all methods": {"on_each_member's_sign": {"agree": 2, "disagree": 0}, "on_each_pair's_order": {"agree": 1, "disagree": 0}}, "r²SCAN+rVV10 against rev-vdW-DF2": {"on_each_member's_sign": {"agree": 2, "disagree": 0}, "on_each_pair's_order": {"agree": 1, "disagree": 0}, "mean_difference": -0.04, "mean_absolute_difference_as_percent_of_the_mean_size": 31.4, "mean_absolute_difference_in_changes_between_members_as_percent_of_their_mean_size": 145.5}, "optB88-vdW against rev-vdW-DF2": {"on_each_member's_sign": {"agree": 2, "disagree": 0}, "on_each_pair's_order": {"agree": 1, "disagree": 0}, "mean_difference": -0.015, "mean_absolute_difference_as_percent_of_the_mean_size": 5.9, "mean_absolute_difference_in_changes_between_members_as_percent_of_their_mean_size": 9.1}, "RPBE against rev-vdW-DF2": {"on_each_member's_sign": {"agree": 2, "disagree": 0}, "on_each_pair's_order": {"agree": 1, "disagree": 0}, "mean_difference": -0.115, "mean_absolute_difference_as_percent_of_the_mean_size": 45.1, "mean_absolute_difference_in_changes_between_members_as_percent_of_their_mean_size": 27.3}}}, {"quantity": "the barrier, as the rise from the reactants to the highest of them, the top and the products, in eV", "methods_and_checks": ["Plane-wave PAW DFT. rev-vdW-DF2 made the structures and vibrations, from starts that learned potentials proposed, and r²SCAN+rVV10, optB88-vdW and RPBE are single points on those structures. optB88-vdW is close kin to rev-vdW-DF2, so their agreement shows little, and RPBE has no dispersion, so it binds large fragments too weakly. A star marks what is adsorbed. Each fragment is alone in its cell on a clean face, where a film that grows is crowded and rough. Energies are electronic, with no zero-point energy unless they say so. Against 15 barriers of small molecules on Ru, Rh, Ir and NiAl, derived from measurements (three are those of functionals that match molecular beams, one of them RPBE), the mean absolute error was 0.41 eV (46% of the mean size) in rev-vdW-DF2, 0.50 (55%) in r²SCAN+rVV10, 0.35 (39%) in optB88-vdW and 0.16 (18%) in RPBE. On average rev-vdW-DF2 put the 7 from the gas 0.56 eV (77%) too low, the 5 splittings on the surface 0.29 eV (31%) too low and the 3 recombinations 0.28 eV (22%) too high. In rev-vdW-DF2, 29 differences between them of over 0.2 eV (0.87 on average) were 58% off, and 86% had the right sign. So rev-vdW-DF2 missed our pass mark (0.2 eV and 25%, with differences under 50% off and 85% right in sign). RPBE met it. Trends between faces are barely tested. No measured case had a halogen, a precursor or a large ligand, or was on Mo or a silicide. In all 26 whole reactions that were checked against tabulated enthalpies (of metal halides, carbonyls and RuO₄), all four methods put the way from the gaseous precursor to the film too far uphill, by a mean 1.6 to 1.9 eV a molecule (47% to 57% of the mean size). Their spread doesn't show this error, and how it's shared among the steps is unknown."], "members": [{"member": "Al₃Ti(110)", "note": "TiCl3* has a moment in r²SCAN+rVV10 that differs from rev-vdW-DF2's by over 2 μB, so that energy may include the slab's own magnetism. The top has a moment in r²SCAN+rVV10 that differs from rev-vdW-DF2's by over 2 μB, so that energy may include the slab's own magnetism.", "rev-vdW-DF2": 0.38, "r²SCAN+rVV10": 0.33, "optB88-vdW": 0.38, "RPBE": 0.45}, {"member": "γ-TiAl(110)", "note": "TiCl3* has a moment, but r²SCAN+rVV10 would make the whole slab a magnet. So that method ran without spin, and its energy includes rev-vdW-DF2's change with spin, of -0.01 eV. TiCl3* has a moment in RPBE that differs from rev-vdW-DF2's by over 2 μB, so that energy may include the slab's own magnetism.", "rev-vdW-DF2": 0.38, "r²SCAN+rVV10": 0.39, "optB88-vdW": 0.37, "RPBE": 0.46}], "agreement": {"margin": 0.05, "all methods but RPBE": {"on_each_member's_sign": {"agree": 2, "disagree": 0}, "on_each_pair's_order": {"agree": 0, "disagree": 0, "too_close_to_tell": 1}}, "all methods": {"on_each_member's_sign": {"agree": 2, "disagree": 0}, "on_each_pair's_order": {"agree": 0, "disagree": 0, "too_close_to_tell": 1}}, "r²SCAN+rVV10 against rev-vdW-DF2": {"on_each_member's_sign": {"agree": 2, "disagree": 0}, "on_each_pair's_order": {"agree": 0, "disagree": 0, "too_close_to_tell": 1}, "mean_difference": -0.02, "mean_absolute_difference_as_percent_of_the_mean_size": 7.9, "mean_absolute_difference_in_changes_between_members_as_percent_of_their_mean_size": null}, "optB88-vdW against rev-vdW-DF2": {"on_each_member's_sign": {"agree": 2, "disagree": 0}, "on_each_pair's_order": {"agree": 0, "disagree": 0, "too_close_to_tell": 1}, "mean_difference": -0.005, "mean_absolute_difference_as_percent_of_the_mean_size": 1.3, "mean_absolute_difference_in_changes_between_members_as_percent_of_their_mean_size": null}, "RPBE against rev-vdW-DF2": {"on_each_member's_sign": {"agree": 2, "disagree": 0}, "on_each_pair's_order": {"agree": 0, "disagree": 0, "too_close_to_tell": 1}, "mean_difference": 0.075, "mean_absolute_difference_as_percent_of_the_mean_size": 19.7, "mean_absolute_difference_in_changes_between_members_as_percent_of_their_mean_size": null}}}]}